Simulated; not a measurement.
{"formula": "CaAu2O4", "space_group": "I4_1/a", "property": "point defect", "of": {"defect": "F on O's site"}, "method": {"name": "r²SCAN supercell at one k-point, searched from several starting structures in PBEsol, corrected for its size, and set against HSE06's band edges", "program": "VASP 6.6.1, with our DFT code for the band edges and the permittivity, and pydefect 0.10.1 for the correction", "known_error": "Twenty donors' levels were 0.15 eV from measured ones on average, but the seven deeper than 0.1 eV were 0.4 off and the worst 1.4; formation energies were 0.5 eV off for Schottky and Frenkel pairs, nearly all in halides, and a like calculation of neutral oxygen vacancies was 0.8 eV off."}, "notes": ["Charges from +1 to −3 were calculated, in a supercell of 70 atoms whose images lie 10.1 Å apart. There, at one mean-value k-point, away from Γ, VASP relaxed 17 defect structures with PBEsol, and then, with r²SCAN, the best at each charge that the defect held. A relaxation stops, often at its first step in the second functional, once it is predicted to gain under 4 meV more in the first or 8 meV in the second, and that gain is counted. One that runs out of steps may have up to 50 meV left. The size correction (after Kumagai and Oba) uses a static permittivity of 9.5 to 11.8 by axis.", "A charge more negative than −1 would be unusual for this defect, and isn't counted. Its last electrons may be trapped on the host's atoms beside it. Whether a charge more negative than −1 is stable isn't known, since that turns on an energy that this method can't give.", "The remaining notes are on the crystal's structure and ground state.", "The measured crystal that matches it was made under high pressure, and may be only metastable at normal pressure.", "In our tests on compounds of Rh, Ir, Pd, Pt or Au with oxygen or a halogen, the gap in r²SCAN was typically 30 to 50% narrower than HSE06's, which may itself be too wide.", "With spin–orbit coupling a gap in r²SCAN is usually too narrow, so it needn't be nearer the real one than the gap without."], "caution": "Some of these results are doubtful; see the notes after them.", "structure": {"origin_choice": 2, "cell": {"a": 6.012, "c": 10.07}, "sites": [["Ca", "4a", 0, 0.25, 0.125], ["Au", "8d", 0, 0, 0.5], ["O", "16f", 0.1564, 0.0445, 0.3256]], "relaxed_in": "r²SCAN", "starting_structure": "a measured one from the Crystallography Open Database"}, "values": {"host_band_gap_eV": 3.35, "stable_charges": [1, 0, -1], "further_charges_may_be_stable": true, "transition_levels": [{"charges": "+1/0", "above_valence_band_eV": 2.04, "below_conduction_band_eV": 1.31}, {"charges": "0/-1", "above_valence_band_eV": 2.67, "below_conduction_band_eV": 0.68}], "formation_energy_with_fermi_level_at_valence_band_top_eV": {"+1": 0.3, "0": 2.35, "-1": 5.02}, "formation_energy_with_fermi_level_in_mid_gap_eV": 1.98, "growth_for_these_energies": {"chemical_potentials_from_elements_at_0_K_eV": {"F": -3.52, "O": -0.74}, "in_equilibrium_with": ["elemental Au", "solid CaO from the Materials Project", "solid CaF₂ from the Materials Project"]}, "unpaired_electrons": {"+1": 0, "0": 1, "-1": 0}, "capture_of_a_carrier": {"charge_before": 0, "captures": "hole", "zero_phonon_line_eV": 2.04, "relaxation_energy_eV": 0.66, "mean_phonon_energy_meV": 40, "huang_rhys_factor": 16.5, "classical_barrier_to_nonradiative_capture_eV": 0.73, "emission_peak_if_radiative_eV": 1.39, "emission_width_at_300_K_eV": 0.47}}, "ground_state": {"method": "r²SCAN", "program": "our DFT code", "energy_above_hull_meV_per_atom": 0, "magnetic_order": "none"}, "notes_on_the_results": {"notes": ["Aligned by the mean electrostatic potential, HSE06's valence-band top lies 0.92 eV below r²SCAN's, and its conduction-band bottom 0.44 eV above r²SCAN's, whose gap is 1.99 eV with the supercell's settings. These values leave out spin–orbit coupling, which narrows the ground state's gap by 0.15 eV. Unless it is said below, a deep level stays put while those edges move, so its depth changes by that edge's shift.", "At a charge of +1, it has 2 Au at 2.11 Å and 2 Ca at 2.54 to 2.65 Å, where O had 2 Au at 2.01 Å and 2 Ca at 2.46 to 2.55 Å. At a charge of 0, with one unpaired electron and 76% of the atoms' spin on one Au and one O, it has 2 Au at 2.08 to 2.44 Å and 2 Ca at 2.43 Å, where O had 2 Au at 2.01 Å and 2 Ca at 2.46 to 2.55 Å, and lies 0.4 Å off the site. At a charge of −1, it has 2 Ca at 2.18 Å, 1 Au at 2.46 Å and 2 O at 2.49 to 2.60 Å, where O had 2 Au at 2.01 Å and 2 Ca at 2.46 to 2.55 Å (of which 1 Au is now 2.67 Å away), and lies 0.9 Å off the site. At a charge of −2, with one unpaired electron and 68% of the atoms' spin on two Au and one O, it has 2 Ca at 2.18 Å, 2 O at 2.47 to 2.59 Å and 1 Au at 2.48 Å, where O had 2 Au at 2.01 Å and 2 Ca at 2.46 to 2.55 Å (of which 1 Au is now 2.69 Å away), and lies 0.9 Å off the site.", "By these energies the crystal can't form from O₂ at 1000 K and 1 bar (−1.10 eV for O), so the growth that needs the least of that gas is taken, whether or not it is the best.", "At a charge of 0 the defect can capture a hole from the valence-band top, which frees 2.04 eV. The atoms then move, by 2.3 amu^½ Å in mass-weighted distance, and give 0.66 eV to phonons, so the emission peaks at 1.39 eV. Of that relaxation, 0.10 eV is the correction for the cell's size, mostly for the ions' polarisation beyond it. The motion and its forces are only those within the cell. By the forces that set off that motion, the phonons' mean energy is 40 meV, and so the Huang–Rhys factor is 17. That makes the band 0.38 eV wide at half its height in the cold, and 0.47 eV at 300 K. The two states' parabolas cross 0.73 eV up, which is the classical barrier to capture without light. Any error in HSE06's gap passes into these energies. Stiff modes rule the phonons' mean energy, so the Huang–Rhys factor is a lower bound. In our tests in GaN, this method's emission peaks were 0.15 to 0.9 eV too low.", "These numbers aren't settled, and are only for information. With the Fermi level at the valence-band top, the formation energy came out at 8.14 eV at a charge of −2 and 12.64 eV at −3. Counted from the valence-band top, the runs put the level (−1/−2) at 3.12 eV.", "Only the nearest neighbours are listed, so longer bonds may be left out. HSE06 often makes so wide a gap too narrow, by a few tenths of an eV or, in the widest, by over 2 eV, so levels may lie further from one edge or both than is given, and one just inside the true gap may be missed. The edges' error also passes into the formation energies of charged states, and of those with a shallow or localised carrier."]}, "run_times": {"this_property": ["Our DFT code, r²SCAN single point (14 atoms, 4×4×4 k-mesh): 8 s on 4 vCPUs (AMD EPYC).", "Our DFT code, HSE06 single point with band energies (14 atoms, 4×4×4 k-mesh, bands at 1 k-point): 33 s on 16 vCPUs (AMD EPYC).", "Our DFT code, r²SCAN single point with band energies (14 atoms, 5×5×5 k-mesh, bands at 4 k-points): 9 s on 4 vCPUs (AMD EPYC).", "Our DFT code, r²SCAN DFPT Γ-point phonons, permittivity and Born charges with their ground state (14 atoms, 75 k-points, further k-points of its own for the field's response): 26 s on 16 vCPUs (AMD EPYC).", "pydefect, finite-size charge corrections, 20 runs: 2 to 3 s each on 4 vCPUs, summing to 42 s.", "Its runs, timed or not, include those on the perfect crystal, and any on an element, but not those behind its hull of competing phases."]}}